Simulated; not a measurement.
{"formula": "Ba4N12Te", "space_group": "R-3", "property": "orbital make-up of the electronic states", "method": {"name": "r²SCAN, with Löwdin's projections of the states", "program": "our DFT code", "known_error": "In our tests on 61 crystals, our DFT code and VASP agreed within 0.05 eV on a centre and 1 point on a share nine times in ten, but another choice of orbitals often changes a share by 10 to 60% of itself, and typically moves a centre by 0.1 eV, or by 0.3 for an early metal's d and 0.7 for a metal's p."}, "notes": ["Our DFT code projects the states on free atoms' orbitals, made orthogonal by Löwdin's method, and our own script averages over energy, so counts and shares are approximate.", "A shell's centre is the mean energy of the middle 80% of its filled states, over all its element's atoms, and its marks are the means around their 10% and 90% points. Its count includes its share of the bonds, so a formally empty shell has one too.", "What a shell has below the lowest energy that is counted, as in the 2s bands of N, O and F, is left out, so its count can be short.", "Energies are from the Fermi level, and states are counted down to −12 eV, or −17 for Ba 5p and Te 5s. A shell may have gaps between its marks, so its centre is a mean and needn't be a level. Weight in a distant band can pull a mark far out, and the centre too.", "Densities of states are of both spins, and are converged to about 5%, except beside narrow peaks and in dips. Those at the Fermi level are averaged over about 0.1 eV, so beside a steep edge they take in its tail.", "The rest of the states lies in shells that aren't named, such as most elements' outer s, or in no orbital, as between the atoms. Most metals' empty p shells aren't projected on, so their neighbours' counts and shares take in part of that weight.", "The empty d shell of Ba is projected on for the shares, and not for the counts.", "The d shell of Ba is wide enough to take in part of the neighbours' states, so its weight at the Fermi level can be too high.", "These states are calculated without spin–orbit coupling, which would split Ba 5p and Te 5p."], "values": {"filled_shells": {"Ba 5p": {"electrons_per_atom": 6.0, "centre_eV": -14.11, "lower_mark_eV": -14.5, "upper_mark_eV": -12.4}, "N 2p": {"electrons_per_atom": 3.3, "centre_eV": -7.33, "lower_mark_eV": -9.8, "upper_mark_eV": -2.6}, "Te 5s": {"electrons_per_atom": 1.9, "centre_eV": -10.68, "lower_mark_eV": -11.0, "upper_mark_eV": -10.6}, "Te 5p": {"electrons_per_atom": 5.3, "centre_eV": -2.35, "lower_mark_eV": -2.6, "upper_mark_eV": -2.1}}, "states_at_the_fermi_level_per_eV_per_atom": 0.42, "mean_states_per_eV_per_atom_in_ranges_from_the_fermi_level": {"−1.5 to 0 eV": 0.24, "−0.3 to 0 eV": 0.54, "0 to 0.3 eV": 0.36, "0 to 1.5 eV": 0.38}, "shares_at_the_fermi_level_percent": {"N 2p": 76, "Ba 5d": 17, "Te 5p": 1, "the rest": 6}, "states_at_the_fermi_level_per_eV_per_atom_of_its_element": {"Ba 5d": 0.29, "N 2p": 0.45, "Te 5s": 0.01, "Te 5p": 0.093}}, "structure": {"cell": {"a": 11.637, "c": 8.675}, "sites": [["Ba", "3a", 0, 0, 0], ["Ba", "9e", 0.5, 0, 0], ["N", "18f", 0.0305, 0.2575, 0.912], ["N", "18f", 0.0497, 0.4502, 0.7043], ["Te", "3b", 0, 0, 0.5]], "relaxed_in": "r²SCAN", "starting_structure": "a calculated one from the Alexandria database"}, "ground_state": {"method": "r²SCAN", "program": "our DFT code", "energy_above_hull_meV_per_atom": 82, "magnetic_order": "none"}, "notes_on_the_results": {"notes": ["Within 1.5 eV of the Fermi level the density of states, per eV and atom and averaged over about 0.1 eV, is highest (0.65) at −0.35 eV. It stays above half of that from −0.58 to +0.83 eV. Unaveraged, it is under 0.002, as in a gap or a very light band, from about −1.88 to −0.68 eV."]}, "run_times": {"this_property": ["Our DFT code, r²SCAN single point with density of states, 2 runs (17 atoms, 6×6×6 k-mesh, 10×10×10 k-mesh for the density of states): 35 to 46 s each on 16 vCPUs (AMD EPYC).", "Of these, the runs added for the analysis of the shells (methods run: r²SCAN) used 12 vCPU-minutes.", "Of these, the runs added for the analysis of the Fermi level (methods run: r²SCAN) used 9.3 vCPU-minutes.", "A calculation may also rest on runs that weren't added for it."]}}